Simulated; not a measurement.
{"formula": "La(CO3)F", "space_group": "P-62m", "property": "point defect", "of": {"defect": "Ni on La's site"}, "method": {"name": "r²SCAN supercell at one k-point, searched from several starting structures in PBEsol, corrected for its size, and set against HSE06's band edges", "program": "VASP 6.6.1, with our DFT code for the band edges and the permittivity, and pydefect 0.10.1 for the correction", "known_error": "Twenty-nine levels of Ti to Cu, nearly all in tetrahedral semiconductors, were 0.2 eV from measured ones on average, but both in gaps of over 3.5 eV were 0.8 too high; formation energies were 0.5 eV off for Schottky and Frenkel pairs, nearly all in halides, and a like calculation of neutral oxygen vacancies was 0.8 eV off."}, "notes": ["Charges from +1 to −3 were calculated, in a supercell of 108 atoms whose images lie 9.8 Å apart. There, at one mean-value k-point, away from Γ, VASP relaxed 27 defect structures with PBEsol, and then, with r²SCAN, the best at each charge that the defect held. A relaxation stops, often at its first step in the second functional, once it is predicted to gain under 4 meV more in the first or 8 meV in the second, and that gain is counted. One that runs out of steps may have up to 50 meV left. The size correction (after Kumagai and Oba) uses a static permittivity of 12.6 to 13.6 by axis.", "Only the nearest neighbours are listed, so longer bonds may be left out.", "The remaining notes are on the crystal's structure and ground state.", "The gap in r²SCAN is typically 20 to 30% too narrow, by our tests."], "caution": "Some of these results are doubtful; see the notes after them.", "structure": {"cell": {"a": 7.254, "c": 4.922}, "sites": [["La", "3f", 0.3271, 0, 0], ["C", "3g", 0.6015, 0, 0.5], ["O", "3g", 0.4231, 0, 0.5], ["O", "6i", 0.6853, 0, 0.2715], ["F", "1a", 0, 0, 0], ["F", "2c", "1/3", "2/3", 0]], "relaxed_in": "r²SCAN", "starting_structure": "a calculated one from the Materials Project"}, "values": {"stable_charges": null, "transition_levels": null, "formation_energy_with_fermi_level_at_valence_band_top_eV": null, "formation_energy_with_fermi_level_in_mid_gap_eV": null}, "ground_state": {"method": "r²SCAN", "program": "our DFT code", "energy_above_hull_meV_per_atom": 0, "magnetic_order": "none"}, "notes_on_the_results": {"notes": ["The perfect crystal gains by a distortion that a defect or a carrier set off in another calculation, so it is probably unstable at 0 K, and these numbers are for the undistorted form.", "The band edges are HSE06's, by our DFT code, 6.8 eV apart. Aligned by the mean electrostatic potential, HSE06's valence-band top lies 0.85 eV below r²SCAN's, and its conduction-band bottom 1.06 eV above r²SCAN's, whose gap is 4.93 eV with the supercell's settings. Unless it is said below, a deep level stays put while those edges move, so its depth changes by that edge's shift.", "The defect's levels aren't settled, since at a charge of +1, −2 and −3 a run didn't finish or didn't settle.", "The study goes on without counting those runs of the defect, so none of the numbers below is settled. That leaves no calculated state at a charge of −3, though one there may be stable. It may lie far lower, so any formation energy below may be far too high, and any charge beyond those that were calculated is a guess. As the Fermi level rises through the gap, the defect's charge goes from +1 to 0, then −1, then −2. (+1/0) lies 0.34 eV above the valence-band top and 6.50 eV below the conduction-band bottom. (0/−1) lies 1.18 eV above the valence-band top and 5.66 eV below the conduction-band bottom. (−1/−2) lies 4.24 eV above the valence-band top and 2.60 eV below the conduction-band bottom.", "At a charge of −1, with two unpaired electrons and 87% of the atoms' spin on one Ni, it has 3 O at 1.93 to 1.95 Å and 1 F at 1.95 Å, where La had 3 F at 2.37 to 2.44 Å and 8 O at 2.56 to 2.92 Å (of which 5 O are now 3.25 to 4.37 Å away and 2 F are now 3.11 Å away), and lies 1.3 Å off the site. At a charge of −2, with one unpaired electron and 91% of the atoms' spin on one Ni, it has 3 O at 1.93 to 2.06 Å and 1 F at 1.97 Å, where La had 3 F at 2.37 to 2.44 Å and 8 O at 2.56 to 2.92 Å (of which 5 O are now 3.42 to 4.68 Å away and 2 F are now 3.48 Å away), and lies 1.6 Å off the site. At a charge of 0, with one unpaired electron and 68% of the atoms' spin on one Ni, it has 3 O at 1.80 to 1.85 Å and 1 F at 1.83 Å, where La had 3 F at 2.37 to 2.44 Å and 8 O at 2.56 to 2.92 Å (of which 5 O are now 3.20 to 4.82 Å away and 2 F are now 3.56 Å away), and lies 1.7 Å off the site. At a charge of +1, it has 3 O at 1.82 Å and 1 F at 1.83 Å, where La had 3 F at 2.37 to 2.44 Å and 8 O at 2.56 to 2.92 Å (of which 5 O are now 3.18 to 4.66 Å away and 2 F are now 3.44 Å away), and lies 1.6 Å off the site.", "Formation energy, not settled: 1.12 eV with the Fermi level in mid-gap (3.01 eV at the valence-band top and −4.91 eV at the conduction-band bottom), under the conditions of growth that favour the defect most, with chemical potentials, counted from the elements at 0 K, of −1.85 eV for Ni and −9.59 eV for La, in equilibrium with O₂ gas at 1000 K and 1 bar, solid LaF₃ from the Materials Project, solid CO₂ from the Materials Project and solid NiCO₃ from the Materials Project. Where the energy is below zero, the defect would form until it had moved the Fermi level.", "At a charge of −2 the defect can capture a hole from the valence-band top, which frees 4.24 eV. Its luminescence isn't settled, since its levels aren't, so these numbers are only for information. The atoms then move, by 4.7 amu^½ Å in mass-weighted distance, and give 1.22 eV to phonons, so the emission peaks at 3.02 eV. Of that relaxation, 0.46 eV is the correction for the cell's size, mostly for the ions' polarisation beyond it. The motion and its forces are only those within the cell. By the forces that set off that motion, the phonons' mean energy is 72 meV, and so the Huang–Rhys factor is 17. That makes the band 0.70 eV wide at half its height in the cold, and 0.74 eV at 300 K. The two states' parabolas cross 1.9 eV up, which is the classical barrier to capture without light. Any error in HSE06's gap passes into these energies.", "At a charge of +1, 0, −2 and −3 at least one starting structure didn't settle, or rearranged the whole cell, and is left out. Where Ni has a partly filled d or f shell, its levels are less sure, since r²SCAN misplaces such a shell. Much of the conduction-band bottom lies on La, whose 4f levels r²SCAN misplaces, so the defect's levels are less sure than usual. (+1/0) lies inside r²SCAN's own valence band, and is in the gap only if it really stays put while that edge moves to HSE06's."]}, "run_times": {"this_property": ["Our DFT code, r²SCAN single point (18 atoms, 80 k-points): 11 s on 4 vCPUs (AMD EPYC).", "Our DFT code, HSE06 single point with band energies (18 atoms, 36 k-points, bands at 2 k-points): 55 s on 16 vCPUs (AMD EPYC).", "Our DFT code, r²SCAN single point with band energies (18 atoms, 96 k-points, bands at 4 k-points): 11 s on 4 vCPUs (AMD EPYC).", "Our DFT code, r²SCAN DFPT Γ-point phonons, permittivity and Born charges with their ground state (18 atoms, 80 k-points, further k-points of its own for the field's response): 50 s on 16 vCPUs (AMD EPYC).", "pydefect, finite-size charge corrections, 19 runs: 2 to 4 s each on 4 vCPUs, summing to 48 s.", "Its runs, timed or not, include those on the perfect crystal, and any on an element, but not those behind its hull of competing phases."]}}